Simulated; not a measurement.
{"formula": "RbFeH4", "space_group": "C2/m", "property": "relaxed structure and formation energy", "method": {"name": "r²SCAN", "program": "dft", "known_error": "On compounds other than oxides and halides in our tests, it missed measured formation enthalpies by 0.06 eV per atom and volumes by 1.6% on average. Its competing phases and elements may have used any of our builds. Put on one zero, their energies agreed within 0.13 meV per atom in nine of ten, but about one magnetic run in fifty ended in another state."}, "notes": ["A learned potential took the relaxation's first steps, and DFT finished it. No distortion of lower symmetry was looked for, except any that an order of spins or orbitals brings, so the crystal may be unstable against one.", "The hull is built from a list of measured and predicted phases of these elements, in the same method. Most of those were relaxed by a learned potential and then loosely by DFT, which in a few left the potential's cell as it was.", "In our tests the cohesive energies of 22 transition metals missed by 0.4 eV per atom on average, and a compound carries its elements' errors in proportion.", "The formation energy leaves out zero-point energy, which matters with so much hydrogen.", "A label such as H1 counts that element's sites, in the structure's order.", "The formation energy is relative to bcc Rb, ferromagnetic bcc Fe and H₂ molecules.", "Its gap is called direct or indirect in the zone of the magnetic cell, which is twice as large as the crystal's primitive cell and folds its bands.", "r²SCAN can choose the wrong magnetic order, or give one to a crystal that really has none.", "r²SCAN puts the magnetic metals Cr, Fe and Co too low in energy beside many of their compounds, so this crystal's energy above the hull may be too high."], "caution": "Some of these results are doubtful; see the notes after them.", "values": {"formation_energy_eV_per_atom": -0.027, "energy_above_hull_meV_per_atom": 72, "cohesive_energy_eV_per_atom": 2.49, "band_gap_eV": 0.41, "gap_is_direct": false, "least_direct_gap_eV": 0.43, "density_g_per_cm3": 3.21, "volume_Å3_per_atom": 12.52, "magnetic_order": "antiferromagnetic", "kind_of_order_is_decided_in_this_method": true, "net_moment_μB_per_formula_unit": 0.0, "dimensions_of_bonding": 3, "is_polar": false, "nearest_neighbours_Å": {"Fe–H": 1.53, "Rb–H": 2.76}, "neighbours": {"Rb": "10 H at 2.76 to 3.10 Å", "Fe": "7 H at 1.53 to 1.75 Å", "H1": "2 Fe at 1.64 Å (95° apart) and 2 Rb at 2.76 Å", "H2": "1 Fe at 1.53 Å and 4 Rb (1 at 2.87, 1 at 2.91 and 2 at 3.05 Å)", "H3": "2 Fe at 1.66 and 1.75 Å (83° apart) and 2 Rb at 2.90 and 3.10 Å"}, "shortest_distances_of_other_pairs_Å": {"Fe–Fe": 2.26, "Rb–Fe": 3.55, "Rb–Rb": 3.93}, "lowest_mixture_of_other_formulas": [{"formula": "Rb3FeH6", "space_group": "Fm-3m", "share_of_atoms": 0.556, "formation_energy_eV_per_atom": -0.178, "structure_is_from": "Alexandria"}, {"formula": "H2", "share_of_atoms": 0.333}, {"formula": "Fe", "share_of_atoms": 0.111}], "energy_above_that_mixture_meV_per_atom": 72}, "structure": {"cell": {"a": 11.172, "b": 6.056, "c": 4.543, "beta": 102.14}, "sites": [["Rb", "4i", 0.1783, 0, 0.1789], ["Fe", "4i", 0.4746, 0, 0.7275], ["H", "4g", 0, 0.3161, 0], ["H", "4i", 0.3419, 0, 0.7691], ["H", "8j", 0.0765, 0.3417, 0.5699]], "relaxed_in": "r²SCAN", "before_relaxation": {"source": "a calculated one from the Alexandria database", "space_group": "C2/m", "cell": {"a": 11.153, "b": 6.11, "c": 4.522, "beta": 100.61}, "sites": [["Rb", "4i", 0.1787, 0, 0.1932], ["Fe", "4i", 0.4715, 0, 0.7281], ["H", "4g", 0, 0.3145, 0], ["H", "4i", 0.3381, 0, 0.7772], ["H", "8j", 0.0786, 0.3455, 0.566]]}}, "notes_on_the_results": {"notes": ["Through its 7 H, Fe shares a face with 1 Fe, and an edge with 1 Fe. That count leaves out Rb.", "Another structure of this formula, one from Alexandria in space group P-1, lies 23 meV per atom below the crystal. That structure has a formation energy of −0.050 eV per atom and 12.3 Å³ per atom, and is listed with 12 atoms in its primitive cell. On its own mesh of k-points, that structure's gap is 1.0 eV in r²SCAN (a full calculation may find another magnetic order, and a gap that differs by about 1 eV).", "Without a U, the gap in r²SCAN of a compound with moments on an open d shell can be several times too narrow."]}, "run_times": {"relaxation_and_ground_state": ["The learned potential PET-OMat, first guess at the structure, which DFT may not use (12 atoms): 9 s on 4 vCPUs (AMD EPYC).", "r²SCAN single point, 5 runs (12 atoms): from 7 s (120 k-points, light settings) to 15 s (60 k-points, spin-polarised) on 4 vCPUs (Intel Xeon), summing to 60 s.", "r²SCAN single point, 27 runs (spin-polarised): from 6 s (12 atoms, 240 k-points, light settings) to 76 s (24 atoms, 288 k-points) on 16 vCPUs (Intel Xeon), summing to 9.0 min.", "r²SCAN relaxation, 9 runs (spin-polarised): from 15 s (24 atoms, 72 k-points, 9 steps) to 1.7 min (24 atoms, 288 k-points, 8 steps) on 16 vCPUs (Intel Xeon), summing to 7.5 min.", "r²SCAN single point (12 atoms, 120 k-points, spin-polarised, light settings): 38 s on 4 vCPUs (Intel Xeon).", "r²SCAN single point (12 atoms, 270 k-points, spin-polarised, light settings): 2.4 min on 16 vCPUs (Intel Xeon).", "r²SCAN single point with band energies, 2 runs (24 atoms, 288 k-points, spin-polarised): 47 s (bands at 259 k-points) and 52 s (bands at 99 k-points) on 16 vCPUs (Intel Xeon).", "Together these used 5.6 vCPU-hours."]}}